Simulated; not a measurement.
{"formula": "Y6IrS5", "space_group": "C2/m", "property": "plasma frequency and Fermi velocity", "method": {"name": "r²SCAN", "program": "The DFT code and BoltzTraP2 26.3.1", "known_error": "In our tests on 28 metals, its plasma frequencies missed the measured ones by 13% in the median and were mostly too high, most of all in the magnets Fe and FeSn, at 1.7 and 2.6 times the measured."}, "notes": ["BoltzTraP2 interpolated the bands from 1810 irreducible k-points. The sums over the Fermi surface are at 300 K, without spin–orbit coupling. The plasma frequency is Drude's, unscreened. All electrons are taken to have one mean free path λ, which isn't calculated. Correlations that make electrons heavier are left out."], "structure": {"cell": {"a": 6.88, "b": 11.915, "c": 6.845, "beta": 109.56}, "sites": [["Y", "4i", 0.2429, 0, 0.7559], ["Y", "8j", 0.2423, 0.1622, 0.2421], ["Ir", "2a", 0, 0, 0], ["S", "2d", 0, 0.5, 0.5], ["S", "4g", 0, 0.3341, 0], ["S", "4h", 0, 0.1728, 0.5]], "relaxed_in": "r²SCAN", "starting_structure": "a calculated one from the Alexandria database"}, "values": {"plasma_frequency_eV": 2.26, "rms_fermi_velocity_1e5_m_per_s": 2.63, "resistivity_times_mean_free_path_1e-16_ohm_m2": 26.8, "lowest_plasma_frequency_eV": 1.98, "highest_plasma_frequency_eV": 2.4, "resistivity_times_mean_free_path_along_best_axis_1e-16_ohm_m2": 23.6, "resistivity_times_mean_free_path_along_worst_axis_1e-16_ohm_m2": 33.4}, "ground_state": {"method": "r²SCAN", "program": "dft", "energy_above_hull_meV_per_atom": 0, "magnetic_order": "none"}, "notes_on_the_results": {"notes": ["The plasma frequency is 2.40 eV at 17° from the normal to the bc plane, 2.38 along b and 1.98 at 17° from c, with a root mean square of 2.26. On their own k-mesh, these sums have 0.62 states per eV and atom at the Fermi level.", "The resistivity times λ is 23.6 × 10⁻¹⁶ Ω m² at 19° from the normal to the bc plane, 25.2 along b and 33.4 at 19° from c, with a harmonic mean of 26.8."]}, "run_times": {"this_property": ["r²SCAN single point with band energies, 7 runs (12 atoms, 192 k-points): from 15 s (bands at 94 k-points) to 61 s (bands at 1,810 k-points) on 16 vCPUs (AMD EPYC), summing to 3.3 min.", "BoltzTraP2, band interpolation and Boltzmann transport, 4 runs (12 atoms, 5 bands): from 4 s (94 irreducible k-points) to 23 s (1,810 irreducible k-points) on 4 vCPUs (AMD EPYC), summing to 37 s.", "Together these used 55 vCPU-minutes."]}}